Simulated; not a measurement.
{"formula": "Sr2Cu4GeSi3", "space_group": "P-4m2", "property": "plasma frequency and Fermi velocity", "method": {"name": "r²SCAN", "program": "The DFT code and BoltzTraP2 26.3.1", "known_error": "In our tests on 28 metals, its plasma frequencies missed the measured ones by 13% in the median and were mostly too high, most of all in the magnets Fe and FeSn, at 1.7 and 2.6 times the measured."}, "notes": ["BoltzTraP2 interpolated the bands from 288 irreducible k-points. The sums over the Fermi surface are at 300 K, without spin–orbit coupling. The plasma frequency is Drude's, unscreened. All electrons are taken to have one mean free path λ, which isn't calculated. Correlations that make electrons heavier are left out."], "values": {"plasma_frequency_eV": 5.59, "rms_fermi_velocity_1e5_m_per_s": 7.73, "resistivity_times_mean_free_path_1e-16_ohm_m2": 12.5, "lowest_plasma_frequency_eV": 4.53, "highest_plasma_frequency_eV": 6.05, "resistivity_times_mean_free_path_along_best_axis_1e-16_ohm_m2": 10.6, "resistivity_times_mean_free_path_along_worst_axis_1e-16_ohm_m2": 19.4}, "structure": {"cell": {"a": 4.166, "c": 10.104}, "sites": [["Sr", "2g", 0, 0.5, 0.2459], ["Cu", "1a", 0, 0, 0], ["Cu", "1b", 0.5, 0.5, 0], ["Cu", "2g", 0, 0.5, 0.6325], ["Ge", "1c", 0.5, 0.5, 0.5], ["Si", "1d", 0, 0, 0.5], ["Si", "2g", 0, 0.5, 0.8775]], "relaxed_in": "r²SCAN", "starting_structure": "a calculated one from the Alexandria database"}, "ground_state": {"method": "r²SCAN", "program": "dft", "energy_above_hull_meV_per_atom": 82, "magnetic_order": "none"}, "notes_on_the_results": {"notes": ["The plasma frequency is 6.05 eV in the ab plane and 4.53 along c, with a root mean square of 5.59. On their own k-mesh, these sums have 0.35 states per eV and atom at the Fermi level.", "The resistivity times λ is 10.6 × 10⁻¹⁶ Ω m² in the ab plane and 19.4 along c, with a harmonic mean of 12.5."]}, "run_times": {"this_property": ["r²SCAN single point with band energies (10 atoms, 256 k-points, bands at 50 k-points): 19 s on 4 vCPUs (AMD EPYC).", "r²SCAN single point with band energies, 4 runs (10 atoms, 256 k-points): from 12 s (bands at 288 k-points) to 30 s (bands at 320 k-points) on 16 vCPUs (AMD EPYC), summing to 79 s.", "BoltzTraP2, band interpolation and Boltzmann transport, 3 runs (10 atoms, 5 bands): from 6 s (50 irreducible k-points) to 8 s (126 irreducible k-points) on 4 vCPUs (Intel Xeon), summing to 21 s.", "Together these used 24 vCPU-minutes."]}}